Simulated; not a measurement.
{"formula": "Ti6IrTe2", "space_group": "P-62m", "property": "relaxed structure and formation energy", "method": {"name": "r²SCAN", "program": "dft", "known_error": "On compounds other than oxides and halides in our tests, it missed measured formation enthalpies by 0.06 eV per atom and volumes by 1.6% on average. Its competing phases and elements may have used any of our builds. Put on one zero, their energies agreed within 0.13 meV per atom in nine of ten, but about one magnetic run in fifty ended in another state."}, "notes": ["A learned potential took the relaxation's first steps, and DFT finished it. No distortion of lower symmetry was looked for, except any that an order of spins or orbitals brings, so the crystal may be unstable against one.", "The values with spin–orbit coupling rest on a further run, with no atom moved. All the others leave it out.", "The hull is built from a list of measured and predicted phases of these elements, in the same method. Most of those were relaxed by a learned potential and then loosely by DFT, which in a few left the potential's cell as it was.", "In our tests the cohesive energies of 22 transition metals missed by 0.4 eV per atom on average, and a compound carries its elements' errors in proportion.", "The states at the Fermi level are averaged over about 0.1 eV.", "A label such as Ti1 counts that element's sites, in the structure's order.", "The formation energy is relative to ω-Ti (lower in r²SCAN than its usual form), fcc Ir and trigonal Te.", "Our list of phases has no other structure of this formula, so none was compared."], "values": {"formation_energy_eV_per_atom": -0.594, "energy_above_hull_meV_per_atom": 73, "cohesive_energy_eV_per_atom": 5.01, "band_gap_eV": 0.0, "states_at_fermi_level_per_eV_per_atom": 0.76, "unenhanced_sommerfeld_coefficient_mJ_per_K2_per_mol_of_atoms": 1.8, "density_g_per_cm3": 7.56, "volume_Å3_per_atom": 17.93, "magnetic_order": "none", "list_of_orders": [{"order": "parallel spins", "energy_meV_per_magnetic_atom": -3.3}, {"order": "no moments", "energy_meV_per_magnetic_atom": 0}], "formation_energy_with_spin_orbit_eV_per_atom": -0.591, "band_gap_with_spin_orbit_eV": 0.0, "states_at_fermi_level_with_spin_orbit_per_eV_per_atom": 0.76, "dimensions_of_bonding": 3, "is_polar": false, "nearest_neighbours_Å": {"Ti–Ir": 2.52, "Ti–Te": 2.79}, "neighbours": {"Ti1": "4 Te at 2.83 Å, 1 Ir at 2.94 Å and 6 Ti (2 at 3.08 and 4 at 3.11 Å)", "Ti2": "2 Ir at 2.52 Å (88° apart), 2 Te at 2.79 Å and 8 Ti (2 at 3.08, 4 at 3.11 and 2 at 3.14 Å)", "Ir": "9 Ti (6 at 2.52 and 3 at 2.94 Å)", "Te": "9 Ti (3 at 2.79 and 6 at 2.83 Å)"}, "shortest_distances_of_other_pairs_Å": {"Ir–Ir": 3.51}, "lowest_mixture_of_other_formulas": [{"formula": "Ti5Te4", "space_group": "I4/m", "share_of_atoms": 0.5, "formation_energy_eV_per_atom": -0.788, "structure_is_from": "the Materials Project"}, {"formula": "Ti3Ir", "space_group": "Pm-3n", "share_of_atoms": 0.444, "formation_energy_eV_per_atom": -0.614, "structure_is_from": "the Materials Project"}, {"formula": "Ti", "share_of_atoms": 0.056}], "energy_above_that_mixture_meV_per_atom": 73}, "structure": {"cell": {"a": 7.286, "c": 3.509}, "sites": [["Ti", "3f", 0.4036, 0, 0], ["Ti", "3g", 0.751, 0, 0.5], ["Ir", "1a", 0, 0, 0], ["Te", "2d", "1/3", "2/3", 0.5]], "relaxed_in": "r²SCAN", "before_relaxation": {"source": "a calculated one from the Open Quantum Materials Database", "space_group": "P-62m", "cell": {"a": 7.311, "c": 3.498}, "sites": [["Ti", "3f", 0.4001, 0, 0], ["Ti", "3g", 0.7508, 0, 0.5], ["Ir", "1a", 0, 0, 0], ["Te", "2d", "1/3", "2/3", 0.5]]}}, "notes_on_the_results": {"notes": ["Through its 4 Te, Ti1 shares edges with 8 Ti, and corners with 16 Ti (Ti–Te–Ti 67 to 142°). Through its 2 Te, Ti2 shares edges with 2 Ti, and corners with 12 Ti (Ti–Te–Ti 67 to 142°). That count leaves out Ir.", "This is the lowest state found from eight collinear starts. The list's distances and energies, per magnetic atom, are from rougher runs with fewer k-points, on the structure relaxed from parallel spins. The differences below zero are too small for those runs to tell, and the lowest had no final run. The atoms that count as magnetic here are half of the Ti."]}, "run_times": {"relaxation_and_ground_state": ["The learned potential PET-MAD, first guess at the structure, which DFT may not use (9 atoms): 10 s on 4 vCPUs (Intel Xeon).", "r²SCAN single point, 18 runs: from 9 s (9 atoms, 250 k-points, light settings) to 77 s (9 atoms, 686 k-points, spin-polarised) on 4 vCPUs (AMD EPYC), summing to 9.8 min.", "r²SCAN single point, 3 runs (18 atoms, 180 k-points, spin-polarised, light settings): 22 to 46 s each on 16 vCPUs (AMD EPYC), summing to 94 s.", "r²SCAN relaxation (9 atoms, 275 k-points, 7 steps): 30 s on 4 vCPUs (AMD EPYC).", "r²SCAN single point with band energies (9 atoms, 396 k-points, bands at 140 k-points): 7 s on 16 vCPUs (AMD EPYC).", "r²SCAN single point with density of states (9 atoms, 128 k-points, 1,024-point k-mesh for the density of states): 22 s on 4 vCPUs (AMD EPYC).", "r²SCAN+SOC single point with density of states (9 atoms, 128 k-points, 1,024-point k-mesh for the density of states): 23 s on 16 vCPUs (AMD EPYC).", "Together these used 77 vCPU-minutes."]}}